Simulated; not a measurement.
{"formula": "RhAl5", "space_group": "I4/mcm", "property": "relaxed structure and formation energy", "method": {"name": "r²SCAN", "program": "dft", "known_error": "On alloys and other crystals with few anions or none in our tests, it missed measured formation enthalpies by 0.05 eV per atom and volumes by 1.5% on average. Its competing phases and elements may have used one too. Put on one zero, their energies agreed within 0.13 meV per atom in nine of ten, but about one magnetic run in fifty ended in another state."}, "notes": ["A learned potential took the relaxation's first steps, and DFT finished it. No distortion of lower symmetry was looked for, except any that an order of spins or orbitals brings, so the crystal may be unstable against one.", "The hull is built from a list of measured and predicted phases of these elements, in the same method. Most of those were relaxed by a learned potential and then loosely by DFT, which in a few left the potential's cell as it was.", "In our tests the cohesive energies of 22 transition metals missed by 0.4 eV per atom on average, and a compound carries its elements' errors in proportion.", "The states at the Fermi level are averaged over about 0.1 eV.", "A label such as Al1 counts that element's sites, in the structure's order.", "The formation energy is relative to fcc Rh and fcc Al.", "Our list of phases has no other structure of this formula, so none was compared."], "structure": {"cell": {"a": 6.389, "c": 9.664}, "sites": [["Rh", "4a", 0, 0, 0.25], ["Al", "4c", 0, 0, 0], ["Al", "16l", 0.1534, 0.6534, 0.1444]], "relaxed_in": "r²SCAN", "before_relaxation": {"source": "a calculated one, made by putting other elements into a structure from the Materials Project or the Crystallography Open Database and relaxing it with the learned potential PET-OMat", "space_group": "I4/mcm", "cell": {"a": 6.396, "c": 9.792}, "sites": [["Rh", "4a", 0, 0, 0.25], ["Al", "4c", 0, 0, 0], ["Al", "16l", 0.1514, 0.6514, 0.1446]]}}, "values": {"formation_energy_eV_per_atom": -0.461, "energy_above_hull_meV_per_atom": 13, "cohesive_energy_eV_per_atom": 4.36, "band_gap_eV": 0.0, "states_at_fermi_level_per_eV_per_atom": 0.29, "unenhanced_sommerfeld_coefficient_mJ_per_K2_per_mol_of_atoms": 0.67, "density_g_per_cm3": 4.0, "volume_Å3_per_atom": 16.44, "magnetic_order": "none", "dimensions_of_bonding": 3, "is_polar": false, "nearest_neighbours_Å": {"Rh–Al": 2.42}, "neighbours": {"Rh": "10 Al (2 at 2.42 and 8 at 2.63 Å)", "Al1": "2 Rh at 2.42 Å (180° apart) and 8 Al at 2.79 Å", "Al2": "2 Rh at 2.63 Å and 7 Al at 2.69 to 2.83 Å"}, "lowest_mixture_of_other_formulas": [{"formula": "Rh2Al9", "space_group": "P2_1/c", "share_of_atoms": 0.917, "formation_energy_eV_per_atom": -0.517, "structure_is_from": "the Materials Project"}, {"formula": "Al", "share_of_atoms": 0.083}], "energy_above_that_mixture_meV_per_atom": 13}, "notes_on_the_results": {"notes": ["The relaxed crystal is itself among the listed phases, one from Alexandria.", "No moments survive from a start with parallel spins.", "Its electrons could fill whole bands, but these overlap the next by at least 0.85 eV."]}, "run_times": {"relaxation_and_ground_state": ["r²SCAN single point, 4 runs (12 atoms): from 6 s (200 k-points, light settings) to 20 s (432 k-points) on 4 vCPUs, summing to 44 s.", "r²SCAN relaxation (12 atoms, 200 k-points, 5 steps): 8 s on 16 vCPUs (AMD EPYC).", "r²SCAN single point with band energies (12 atoms, 6×6×6 k-mesh, bands at 105 k-points): 8 s on 16 vCPUs (AMD EPYC).", "Together these used 7.2 vCPU-minutes."]}}